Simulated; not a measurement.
{"formula": "ZrNiSn", "space_group": "F-43m", "property": "relaxed structure and ground state", "method": {"name": "revPBE", "program": "dft", "in_general": "The crystal is relaxed with density functional theory in a plane-wave PAW code, using revPBE, a GGA functional, with spin. DFT starts from a learned potential's guess (PET-MAD or PET-OMat) where that lies near the starting structure, and from the starting structure too where the guess goes far. A few collinear magnetic orders are tried wherever a moment survives, and the relaxation keeps the starting symmetry unless such an order lowers it. All this is at 0 K, for perfectly ordered crystals, without zero-point energy, spin–orbit coupling, a Hubbard U or long-range dispersion forces."}, "values": {"volume_Å3_per_atom": 19.7, "density_g_per_cm3": 7.55, "formation_energy_eV_per_atom": -0.669, "band_gap_eV": 0.5, "least_direct_gap_eV": 0.93, "magnetic_order": "none"}, "structure": {"cell": {"a": 6.183}, "sites": [["Zr", "4a", 0, 0, 0], ["Ni", "4c", 0.25, 0.25, 0.25], ["Sn", "4b", 0.5, 0.5, 0.5]], "relaxed_in": "revPBE", "starting_structure": "a calculated one from the Materials Project", "before_relaxation": {"space_group": "F-43m", "cell": {"a": 6.115}, "sites": [["Zr", "4a", 0, 0, 0], ["Ni", "4c", 0.25, 0.25, 0.25], ["Sn", "4b", 0.5, 0.5, 0.5]]}}, "notes_on_the_results": {"notes": ["Relaxed ZrNiSn: space group F-43m, 3 atoms in the primitive cell, 19.70 Å³ per atom, 7.55 g/cm³", "Neighbours: Zr has 4 Ni at 2.68 Å and 6 Sn at 3.09 Å. Ni has 4 Zr at 2.68 Å and 4 Sn at 2.68 Å. Sn has 4 Ni at 2.68 Å and 6 Zr at 3.09 Å.", "Formation energy: −0.669 eV per atom, from hcp Zr (space group P6_3/mmc), ferromagnetic fcc Ni (space group Fm-3m) and grey Sn (space group Fd-3m).", "Magnetism: no moments survive from a start with parallel spins.", "Band gap (revPBE): 0.50 eV, indirect, from Γ to X. The least direct gap is 0.93 eV, at X."]}, "run_times": {"this_calculation": ["revPBE single point, 3 runs (3 atoms): from 3 s (864 k-points) to 5 s (6×6×6 k-mesh, spin-polarised) on 4 vCPUs, summing to 11 s.", "revPBE relaxation (3 atoms, 7×7×7 k-mesh, 5 steps): 8 s on 4 vCPUs (Intel Xeon).", "revPBE single point with band energies, 3 runs (3 atoms, 7×7×7 k-mesh): from 2 s (bands at 11 k-points) to 5 s (bands at 73 k-points) on 4 vCPUs (AMD EPYC), summing to 10 s.", "Together these used 1.9 vCPU-minutes."]}}